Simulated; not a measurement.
{"formula": "CsTl2WBr8", "space_group": "P2/m", "property": "magnetic ordering temperature, exchange couplings and magnons", "method": {"name": "r²SCAN linear response, with a classical Monte Carlo", "program": "The DFT code and UppASD 6.0.2"}, "notes": ["These values belong to the calculated collinear order, which may well not be the real one, and another order would have others.", "The spins are turned slightly, with all the electrons free to relax, and the energy is mapped on E = −Σ J e·e over pairs of unit vectors, so a positive J favours parallel spins.", "The response leaves out the U with which the crystal was relaxed.", "The model leaves out anisotropy, which can hold a collinear order against a small gain.", "The Curie–Weiss temperature is much rougher than an ordering temperature, and can have the wrong sign where couplings compete.", "A coupling's neighbours are the number of such pairs that an atom of its first site has, on average.", "The values leave out spin–orbit coupling.", "The remaining notes are on the crystal's structure and ground state.", "The magnetic orders were compared without spin–orbit coupling, which is strong on W, and can change which is lowest.", "r²SCAN+U+rVV10 can choose the wrong magnetic order, or give one to a crystal that really has none."], "caution": "Some of these results are doubtful; see the notes after them.", "structure": {"cell": {"a": 6.262, "b": 9.881, "c": 7.197, "beta": 114.21}, "sites": [["Cs", "1a", 0, 0, 0], ["Tl", "2k", 0, 0.2357, 0.5], ["W", "1b", 0, 0.5, 0], ["Br", "2m", 0.3257, 0, 0.6828], ["Br", "2n", 0.223, 0.5, 0.7797], ["Br", "4o", 0.2699, 0.3167, 0.2271]], "relaxed_in": "r²SCAN+U+rVV10 (U = 3 eV on W)", "starting_structure": "a calculated one from the Alexandria database"}, "values": {"neel_temperature_K": null, "mean_field_temperature_K": null, "curie_weiss_temperature_K": 1.6, "model_keeps_the_order": false, "magnon_bandwidth_meV": null, "mean_spins_with_what_they_induce_μB": {"W": 1.0}, "chief_couplings": [{"pair": "W–W", "distance_Å": 6.26, "neighbours": 2, "spins": "parallel", "J_meV": 0.76}, {"pair": "W–W", "distance_Å": 7.2, "neighbours": 2, "spins": "parallel", "J_meV": 0.67}, {"pair": "W–W", "distance_Å": 7.35, "neighbours": 2, "spins": "parallel", "J_meV": -1.04}, {"pair": "W–W", "distance_Å": 9.88, "neighbours": 2, "spins": "opposed", "J_meV": -0.28}]}, "ground_state": {"method": "r²SCAN+U+rVV10", "program": "dft", "energy_above_hull_meV_per_atom": 103, "magnetic_order": "antiferromagnetic"}, "notes_on_the_results": {"notes": ["In this calculation it is an insulator, with a gap of 0.11 eV. That is judged on a k-mesh, between whose points so narrow a gap may close.", "All of one atom's couplings add up to: W +1.14 meV. In such a sum each counts as positive where it favours this order. The model fades them out between 7 and 14 Å, and each sum is of the faded ones, though the chief couplings are given whole. In the model, parallel spins lie 0.37 meV per spin above this order, with the structure held.", "Cooled in UppASD, the model ends in a spiral or canted state, 0.88 meV per spin below this order. That gain is 60.7% of the cooled state's energy. In that state the W–W pairs at 7.20 Å that are parallel in this order have a mean cosine of +0.22, and the W–W pairs at 7.35 Å that are parallel in this order have a mean cosine of −0.77.", "In a classical Monte Carlo (UppASD) the cooled state orders at 5.3 K, against 11 K in mean field. Since that state isn't the collinear order that was calculated, neither of its temperatures is given as a value. Couplings from small turns may not hold so far from the calculated order, so they suggest only that turning some spins would lower it.", "The response is on a k-mesh of 48 points, with a smearing of 0.05 eV. The DFT code warned that this smearing is too wide for a gap on that mesh, so the couplings may be far from those at 0 K. The DFT code warned that this mesh is coarse for partly filled bands, so the couplings may be far off.", "The remaining notes are on the crystal's structure and ground state.", "The crystal comes out as a metal with its U, which suits insulators: a U favours moments, and an order of charges or orbitals that would open a gap can be missed."]}, "run_times": {"this_property": ["r²SCAN single point (24 atoms, 20 k-points, spin-polarised, light settings): 73 s on 16 vCPUs (Intel Xeon).", "r²SCAN single point with exchange couplings (24 atoms, 48 k-points, spin-polarised): 10 min on 16 vCPUs (Intel Xeon).", "UppASD, classical Heisenberg Monte Carlo temperature scan with the model's ground state (2 spins and 28 couplings per cell, supercells of some thousands of spins): 81 s on 2 vCPUs (AMD EPYC).", "Together these used 3.1 vCPU-hours."]}}